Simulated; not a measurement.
{"material": "amorphous In₅₁Sn₂₉Zn₁₂Ge₈ oxide", "nominal_atomic_percent": {"Ge": 3.05, "In": 19.43, "O": 61.9, "Sn": 11.05, "Zn": 4.57}, "how_its_cells_were_made": "The learned potential PET-MAD-S 1.6 cooled 6 melts of about 100 atoms (starting temperature 3300 to 4000 K) at 73 to 88 K/ps, with its pressure corrected to DFT's, to 45% of their starting temperature, and then to 300 K in a few ps. VASP, in r²SCAN+rVV10 without spin, then relaxed each glass's atoms and volume at 0 K. Springs kept the hot anions from pairing. So fast a quench leaves more disorder than a real glass has, and the composition may really crystallise or unmix.", "cell": "Number 4 of 6. One cell's values scatter about the glass's.", "atoms_in_the_cell": {"Ge": 3, "In": 20, "O": 62, "Sn": 11, "Zn": 4}, "structure": {"method": "A learned potential's quench, last relaxed in r²SCAN+rVV10 by our DFT code.", "cubic_cell_side_angstrom": 10.942, "positions_angstrom": {"Ge": [[6.97, 9.48, 9.25], [10.42, 0.05, 2.06], [7.64, 7.01, 7.25]], "In": [[0.55, 1.17, 9.63], [1.29, 6.35, 7.74], [3.72, 9.52, 10.32], [4.15, 1.78, 10.06], [4.83, 0.45, 2.4], [8.18, 1.08, 10.18], [4.32, 5.44, 7.65], [2.22, 5.76, 4.68], [6.47, 3.9, 10.63], [1.88, 0.23, 4.46], [2.28, 8.79, 2.07], [9.24, 1.91, 5.48], [0.21, 8.73, 10.49], [10.85, 5.74, 1.21], [3.88, 8.45, 5.0], [1.42, 2.82, 1.32], [10.89, 8.3, 4.57], [9.96, 5.08, 5.17], [4.46, 10.85, 7.17], [5.95, 5.59, 4.78]], "O": [[3.6, 5.69, 1.85], [4.51, 0.23, 0.41], [0.98, 4.18, 4.63], [2.99, 2.28, 2.48], [9.74, 2.32, 9.57], [5.47, 9.53, 5.79], [8.21, 4.77, 9.82], [8.63, 5.41, 1.57], [8.09, 8.5, 6.47], [5.84, 1.3, 6.07], [10.42, 6.62, 3.27], [4.65, 3.33, 0.45], [7.24, 10.16, 10.84], [3.92, 4.42, 4.28], [2.09, 7.77, 3.93], [6.07, 5.02, 2.68], [0.13, 4.97, 8.86], [1.84, 9.86, 0.31], [8.84, 5.75, 7.25], [1.01, 1.2, 7.54], [8.68, 3.5, 4.24], [8.0, 6.08, 4.72], [6.42, 1.93, 9.59], [7.55, 7.74, 9.02], [1.5, 4.66, 0.37], [7.69, 2.51, 0.88], [0.33, 1.52, 4.91], [2.13, 2.36, 10.2], [7.93, 10.66, 8.41], [4.3, 1.84, 8.02], [6.04, 6.03, 0.03], [10.65, 3.76, 2.05], [3.3, 6.7, 6.24], [0.25, 1.12, 0.9], [2.72, 9.95, 6.08], [10.68, 10.27, 9.04], [5.57, 4.26, 8.74], [8.09, 2.78, 7.31], [2.94, 5.93, 9.19], [10.36, 3.48, 6.6], [6.55, 10.33, 3.07], [7.27, 7.73, 1.57], [5.48, 2.28, 3.26], [2.35, 4.21, 7.26], [5.31, 7.39, 3.79], [4.14, 8.22, 0.98], [9.67, 9.78, 1.07], [1.29, 8.21, 8.61], [2.97, 1.75, 5.46], [9.25, 1.08, 2.88], [0.36, 6.6, 5.86], [8.73, 8.75, 3.78], [5.57, 3.99, 6.15], [3.41, 10.17, 3.37], [2.92, 10.58, 8.73], [6.02, 6.57, 6.78], [5.29, 9.48, 8.81], [10.91, 9.6, 6.19], [8.46, 0.08, 5.66], [9.81, 7.14, 10.79], [1.27, 7.34, 0.91], [0.56, 10.04, 3.15]], "Sn": [[4.34, 3.84, 2.33], [7.24, 9.71, 4.88], [6.17, 2.64, 7.68], [1.32, 10.01, 7.63], [8.45, 6.88, 2.99], [9.39, 4.01, 8.37], [4.67, 2.59, 5.05], [1.33, 2.8, 6.2], [8.87, 3.04, 2.33], [7.97, 6.53, 10.76], [5.32, 6.8, 1.81]], "Zn": [[9.28, 10.02, 7.19], [2.74, 6.2, 0.15], [7.78, 9.69, 1.73], [1.86, 4.13, 9.37]]}}, "density": {"method": "The volume that VASP's r²SCAN+rVV10 gave after the learned potential's quench.", "known_error": "It was 4% from the measured density (root mean square) in 45 oxide glasses and dense films.", "g_per_cm3": 6.43}, "thermal_conductivity": {"method": "Calculated by the harmonic theory of Allen and Feldman, in r²SCAN+rVV10 without spin, by our plane-wave PAW DFT code. That relaxed the cell's atoms again at its volume, to 0.003 eV/Å, and found its force constants by perturbation theory, at 500 eV and Γ. They were interpolated to 4×4×4 wavevectors, with the long-ranged forces of the Born charges. A mode's diffusivity sums its couplings to the others by the heat flux, and we gave that sum's delta function a Gaussian's standard deviation of 1 meV, which is four spacings of the lower half of the modes. The modes have Bose–Einstein statistics, and the structure is frozen at every temperature. Anharmonicity, the long free paths of sound waves, any electrons' heat and a film's interfaces are left out.", "known_error": "It usually reads low, and it failed its check on films. For about 55 bulk oxide glasses at room temperature, it gave a median 0.8 of the measured value, and 0.65 to 1.1 for eight in ten. About a quarter of those were measured as diffusivities, which we multiplied by our own heat capacities. For 19 oxide and nitride films the median was 0.8 too, but that range was 0.5 to 1.6, and it predicted the changes between one laboratory's films no better than assuming none. In–Zn and In–Ga–Zn oxides read 0.45 to 0.75, and no oxide of Hf or Zr could be checked. Other temperatures are nearly unchecked, and the cold values can be much lower still, as Si₃N₄'s was at 100 K.", "at_300_k_w_per_m_k": 0.738, "along_x_y_and_z_at_300_k_w_per_m_k": [0.705, 0.748, 0.76], "by_temperature_w_per_m_k": {"100 K": 0.42, "150 K": 0.549, "200 K": 0.637, "250 K": 0.697, "300 K": 0.738, "400 K": 0.788, "500 K": 0.815, "600 K": 0.831}}, "dielectric_response": {"method": "Perturbation theory in r²SCAN+rVV10 by our DFT code, on a shifted 2×2×2 mesh, with the ions' part from the harmonic modes at Γ. One soft mode can dominate that part in a cell.", "known_error": "These weren't themselves checked against measurements. In 356 oxide cells both constants were a median 2% above those of a method in VASP, whose static constant erred by about 25% against measured oxides. That one was 1.6 to 1.8 times too high for five of nine films with much La or Zr, and only 0.4 to 0.6 of the four highest measured constants, those of Nb₂O₅, SrTa₂O₆, LaLuO₃ and a bismuth borate.", "electronic_dielectric_constant": 4.25, "static_dielectric_constant": 14.4, "mean_born_charges_e": {"Ge": 3.41, "In": 3.3, "O": -2.07, "Sn": 3.94, "Zn": 2.19}}, "run_times": ["r²SCAN+rVV10 relaxation, perturbation theory with a field and Allen–Feldman sums in our DFT code (100 atoms): 667 s on 16 vCPUs (AMD EPYC)."]}